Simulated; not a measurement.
{"formula": "AgMn5I12", "space_group": "C2/m", "property": "magnetic ground state among collinear orders", "method": {"name": "r²SCAN+U+rVV10 (U = 1.7 eV on Mn)", "program": "dft", "known_error": "On oxides and halides with a U in our tests, it told rightly whether a magnet has a net moment or is an antiferromagnet in 158 of 184, missed measured ordered moments by 0.3 μB on average, and gave an order to 10 of 11 that really have none. Its competing phases and elements may have used any of our builds. Put on one zero, their energies agreed within 0.13 meV per atom in nine of ten, but about one magnetic run in fifty ended in another state."}, "notes": ["The moments are spins alone, and a site's is that within a sphere whose radius is about 0.4 of its atom's shortest bond.", "A label such as Mn1 counts that element's sites, in the structure's order.", "The values with spin–orbit coupling rest on a further run, with no atom moved and the spins started along c. All the others leave it out.", "The polarisation is averaged over about 0.1 eV."], "caution": "Some of these results are doubtful; see the notes after them.", "structure": {"cell": {"a": 7.131, "b": 12.448, "c": 13.878, "beta": 99.35}, "sites": [["Ag", "2a", 0, 0, 0], ["Mn", "2d", 0, 0.5, 0.5], ["Mn", "4g", 0, 0.331, 0], ["Mn", "4h", 0, 0.1664, 0.5], ["I", "4i", 0.1274, 0, 0.3776], ["I", "4i", 0.2956, 0, 0.8795], ["I", "8j", 0.128, 0.3335, 0.3781], ["I", "8j", 0.2141, 0.1712, 0.1241]], "relaxed_in": "r²SCAN+U+rVV10 (U = 1.7 eV on Mn)", "starting_structure": "a calculated one from the Alexandria database"}, "values": {"magnetic_order": "ferromagnetic", "kind_of_order_is_decided_in_this_method": false, "net_moment_μB_per_formula_unit": 24.0, "magnetisation_T": 0.46, "site_moments_μB": {"Ag": -0.14, "Mn1": 4.63, "Mn2": 4.59, "Mn3": 4.62, "I1": 0.06, "I2": -0.07, "I3": 0.05, "I4": -0.04}, "spin_polarisation_at_fermi_level_percent": 99, "whole_band_gap_of_the_insulating_spin_eV": 2.83, "with_spin_orbit": {"sizes_of_spin_moments_μB": {"Mn": 4.61}, "net_spin_moment_μB_per_formula_unit": 24.06}, "without_it_on_the_same_k_points": {"sizes_of_spin_moments_μB": {"Mn": 4.61}, "net_spin_moment_μB_per_formula_unit": 24.0}, "list_of_orders": [{"order": "parallel spins", "energy_meV_per_magnetic_atom": 0}, {"order": "spins opposed in none of the Mn2–Mn2 pairs at 4.10 Å, none of the Mn1–Mn3 pairs at 4.12 Å and half of the Mn2–Mn3 pairs at 7.24 Å", "energy_meV_per_magnetic_atom": 1.3}, {"order": "spins opposed in none of the Mn2–Mn2 pairs at 4.10 Å, all of the Mn1–Mn3 pairs at 4.12 Å and none of the Mn2–Mn3 pairs at 7.24 Å", "energy_meV_per_magnetic_atom": 2.2}, {"order": "spins opposed in all of the Mn2–Mn2 pairs at 4.10 Å, none of the Mn1–Mn3 pairs at 4.12 Å and all of the Mn2–Mn3 pairs at 7.24 Å", "energy_meV_per_magnetic_atom": 6.3}]}, "ground_state": {"method": "r²SCAN+U+rVV10", "program": "dft", "energy_above_hull_meV_per_atom": 14}, "notes_on_the_results": {"notes": ["By their coarse meshes of k-points, the list's energies can be several meV off.", "The crystal's relaxation moved far from the starting structure.", "The magnetic order is undecided, since the lowest states are too close to rank with confidence. One of them has opposed spins and no net moment, and the values are for another.", "This is the lowest state found from 53 collinear starts. The list's distances and energies, per Mn, are from rougher runs with fewer k-points, on the structure relaxed from parallel spins. With the two compared states relaxed and with the full k-points, the best other state lies 1.4 meV per Mn higher. The list leaves out further states, from +2.6 up.", "The electrons with a U may settle in several states, and this is the lowest that a search found in this cell.", "The ground state's Fermi level lies about 0.2 eV below a gap of about 2.4 eV, with 1 hole between them for every 18 atoms. It is a half-metal, with its gap in the minority spin.", "The crystal comes out as a metal with its U, which suits insulators: a U favours moments, and an order of charges or orbitals that would open a gap can be missed."]}}